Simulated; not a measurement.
{"formula": "La3Os2O10", "space_group": "C2/m", "property": "band gap", "method": {"name": "HSE06, without phonons or spin–orbit coupling", "program": "dft", "known_error": "In our one test on a magnet of a 4d or 5d metal HSE06's gap was about 2 eV wider than the measured one, and in 44 magnetic insulators of 3d metals it missed by 0.7 eV on average."}, "notes": ["Whether the gap is direct is judged in the zone of the magnetic cell, which is twice as large as the crystal's primitive cell and folds its bands.", "Spin–orbit coupling, which is left out, may change this gap.", "An atomic sphere holds only a third to three quarters of a 4d or 5d ion's spin.", "The remaining notes are on the crystal's structure and ground state.", "The magnetic orders were compared without spin–orbit coupling, which is strong on Os, and can change which is lowest.", "r²SCAN can choose the wrong magnetic order, or give one to a crystal that really has none."], "caution": "Some of these results are doubtful; see the notes after them.", "structure": {"cell": {"a": 7.908, "b": 7.972, "c": 6.967, "beta": 115.77}, "sites": [["La", "2a", 0, 0, 0], ["La", "4h", 0, 0.2576, 0.5], ["Os", "4i", 0.3674, 0, 0.8232], ["O", "4i", 0.0974, 0, 0.7174], ["O", "4i", 0.3255, 0, 0.5258], ["O", "4i", 0.3587, 0, 0.1033], ["O", "8j", 0.1383, 0.263, 0.2113]], "relaxed_in": "r²SCAN", "starting_structure": "a measured one from the Crystallography Open Database"}, "values": {"band_gap_eV": 1.21, "gap_type": "indirect", "least_direct_gap_eV": 1.33, "band_gap_with_spin_orbit_eV": null, "sizes_of_the_largest_moments_within_atomic_spheres_μB": {"Os": 0.87, "O": 0.17}}, "ground_state": {"method": "r²SCAN", "program": "dft", "energy_above_hull_meV_per_atom": 0, "band_gap_eV": 0.3, "band_gap_with_spin_orbit_eV": 0.25, "magnetic_order": "antiferromagnetic"}, "notes_on_the_results": {"notes": ["HSE06 can hold up moments and open a false gap in a compound of a 4d or 5d metal that is really a metal, as many ruthenates and molybdates are.", "HSE06 with spin–orbit coupling isn't set up here for magnets. The change that the coupling makes in r²SCAN would leave a gap of 1.16 eV, but what it does to this partly filled shell there needn't hold in HSE06.", "The remaining notes are on the crystal's structure and ground state.", "In its magnetic order, a distortion shifts atoms by up to 0.03 Å, which is averaged out in the structure that is given."]}, "run_times": {"this_property": ["HSE06 single point with band energies, 2 runs (30 atoms, 18 k-points, spin-polarised): 2.8 min (bands at 7 k-points) and 3.7 min (bands at 10 k-points) on 16 vCPUs (AMD EPYC)."]}}